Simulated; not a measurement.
{"material": "amorphous Sc₁O₁.₀₉N₀.₂₇ on Si", "family": "amorphous insulators on silicon, germanium and other cubic channels", "design": {"channel": "Si", "host": "Sc", "guest": null, "share": 0.4, "nitrogen": 0.2}, "what": "one periodic stack of amorphous Sc₁O₁.₀₉N₀.₂₇ and Si(001), with two interfaces", "formula": "Sc51N17O67Si88", "method": "A stack is periodic, with two abrupt interfaces on Si(001), and has no native oxide, interlayer, hydrogen or fixed charge. The insulator has just enough extra anions to take the electrons of the faces' cut bonds. The insulator was melted and quenched between the faces by the learned potential PET-MAD, with every mass set to 25 u, under restraints that keep the channel whole, its back bonds free of anions, the anions apart and the film unpolarised. Then r²SCAN relaxed it for up to about eight steps at one k-point, with the channel's inner planes held, and lined up the two sides by the potentials at their atoms. The insulator's edges are medians over 6 cells of the glass alone, which PET-MAD quenched and r²SCAN relaxed. They are from PBE0 with 1/ε∞ of exact exchange, in one snapshot of PET-MAD's zero-point and 300 K vibrations. The channel's edges are HSE06's at r²SCAN's lattice, with the valence edge raised as spin–orbit coupling raises r²SCAN's. The code is our DFT code, but for the channel's lattice and spin–orbit shift and the glass's ε∞, which are VASP's.", "check_against_measurements": {"summary": "This method failed its check, against internal photoemission from one group on 12 channels and photoemission from seven groups on silicon. Between channels, a change in the insulator's conduction edge over the channel's valence edge was 0.68 eV off (root mean square), where 0.5 was allowed and predicting no change gives 0.70. A change of insulator was 0.69 eV off for electrons, against 0.64, and 0.87 for holes, against 0.92. Without silica, both were about twice as far off as predicting no change. Against internal photoemission, the conduction edges of insulators other than silica lay 0.5 eV too low on silicon, on average, and 0.5 eV too high on germanium. Barriers for holes were 0.7 eV too high on average, and Al₂O₃'s and HfO₂'s on silicon 0.9 to 2.3 eV too high. Nine of the alloy channels weren't compared, SiGe among them. The channel's gap, which the barrier for electrons subtracts, is unchecked, as are the density, the permittivity and the bonds.", "properties": {}}, "caveats": ["The potential feels no long-range field, and it sets where the ions near the interface end up, and so the interface's dipole. Melting eight pairs again in r²SCAN moved their mean barriers by up to 0.7 eV, and the standard errors leave that out.", "A stack has a gap if r²SCAN gives it over 0.3 eV at its one k-point. The others are averaged in, and the mean is unsound if they are the majority.", "By our own rule, a cell is partly crystallised if its cations' strongest Bragg peak is over half a perfect crystal's. Glassy ones have 0.15 to 0.4 of it, and some lie between.", "The hybrid's gaps of these glasses can miss those of real films by about 2 eV either way. Silica's is 9.9 eV against a measured 8.9 (Afanas'ev and Stesmans, 2000)."], "against_photoemission": "This very pair wasn't compared. In the check's Sc₂O₃ on Si, the insulator's conduction edge over the channel's valence edge is 0.33 eV below one group's measured value, and the barrier for holes is 0.51 eV above what follows from that group's gap of the insulator. Nitrogen moves the valence edge, and this design may miss by another amount.", "this_stack": {"electron_barrier_ev": 1.946, "hole_barrier_ev": 1.195, "r2scan_gap_at_one_k_point_ev": 0.131}, "mean_of_all_stacks": {"electron_barrier_ev": 1.102, "hole_barrier_ev": 2.039, "percent_with_a_gap": 90.0}, "partly_crystallised": false, "strongest_bragg_peak_of_the_cations": 0.294, "mean_atom_of_the_channel_faces": {"bonds_to_insulator_anions": 1.812, "bonds_to_insulator_cations": 0.0, "bonds_along_the_face": 0.125, "share_with_under_four_bonds": 0.062}, "largest_force_left_ev_angstrom": 0.377, "quench_ps": 13.8, "structure_from_learned_potential": {"lattice_angstrom": [[10.88, 0.0, 0.0], [0.0, 10.88, 0.0], [0.0, 0.0, 30.541]], "sites_fractional": [["Si", 0.0114, 0.9978, 0.4444], ["Si", 0.205, 0.2265, 0.4543], ["Si", 0.9575, 0.4627, 0.4391], ["Si", 0.2693, 0.7653, 0.4526], ["Si", 0.4734, 0.9841, 0.4474], ["Si", 0.7982, 0.2954, 0.4439], ["Si", 0.5156, 0.5074, 0.4462], ["Si", 0.7176, 0.7243, 0.4474], ["Si", 0.1209, 0.3701, 0.4027], ["Si", 0.3656, 0.1329, 0.4062], ["Si", 0.1263, 0.8617, 0.4015], ["Si", 0.3728, 0.6228, 0.404], ["Si", 0.6295, 0.3723, 0.4013], ["Si", 0.873, 0.1219, 0.4035], ["Si", 0.6171, 0.8741, 0.4026], ["Si", 0.8662, 0.625, 0.4006], ["Si", 0.998, 0.2455, 0.3568], ["Si", 0.2481, 0.0005, 0.3586], ["Si", 0.9979, 0.7454, 0.3566], ["Si", 0.2483, 0.4985, 0.3586], ["Si", 0.498, 0.247, 0.3587], ["Si", 0.7461, 0.9987, 0.3582], ["Si", 0.4963, 0.7469, 0.357], ["Si", 0.747, 0.4987, 0.3551], ["Si", 0.125, 0.125, 0.3117], ["Si", 0.375, 0.375, 0.3117], ["Si", 0.125, 0.625, 0.3117], ["Si", 0.375, 0.875, 0.3117], ["Si", 0.625, 0.125, 0.3117], ["Si", 0.875, 0.375, 0.3117], ["Si", 0.625, 0.625, 0.3117], ["Si", 0.875, 0.875, 0.3117], ["Si", 0.0, 0.0, 0.2672], ["Si", 0.25, 0.25, 0.2672], ["Si", 0.0, 0.5, 0.2672], ["Si", 0.25, 0.75, 0.2672], ["Si", 0.5, 0.0, 0.2672], ["Si", 0.75, 0.25, 0.2672], ["Si", 0.5, 0.5, 0.2672], ["Si", 0.75, 0.75, 0.2672], ["Si", 0.125, 0.375, 0.2226], ["Si", 0.375, 0.125, 0.2226], ["Si", 0.125, 0.875, 0.2226], ["Si", 0.375, 0.625, 0.2226], ["Si", 0.625, 0.375, 0.2226], ["Si", 0.875, 0.125, 0.2226], ["Si", 0.625, 0.875, 0.2226], ["Si", 0.875, 0.625, 0.2226], ["Si", 0.0, 0.25, 0.1781], ["Si", 0.25, 0.0, 0.1781], ["Si", 0.0, 0.75, 0.1781], ["Si", 0.25, 0.5, 0.1781], ["Si", 0.5, 0.25, 0.1781], ["Si", 0.75, 0.0, 0.1781], ["Si", 0.5, 0.75, 0.1781], ["Si", 0.75, 0.5, 0.1781], ["Si", 0.125, 0.125, 0.1336], ["Si", 0.375, 0.375, 0.1336], ["Si", 0.125, 0.625, 0.1336], ["Si", 0.375, 0.875, 0.1336], ["Si", 0.625, 0.125, 0.1336], ["Si", 0.875, 0.375, 0.1336], ["Si", 0.625, 0.625, 0.1336], ["Si", 0.875, 0.875, 0.1336], ["Si", 0.0039, 0.9992, 0.0901], ["Si", 0.2563, 0.2454, 0.0881], ["Si", 0.0004, 0.5008, 0.0855], ["Si", 0.2508, 0.7471, 0.0868], ["Si", 0.504, 0.9955, 0.0876], ["Si", 0.7531, 0.2503, 0.0888], ["Si", 0.4977, 0.503, 0.0892], ["Si", 0.7522, 0.749, 0.086], ["Si", 0.138, 0.3766, 0.0439], ["Si", 0.3823, 0.1177, 0.0421], ["Si", 0.1247, 0.877, 0.0442], ["Si", 0.3764, 0.6211, 0.0408], ["Si", 0.6311, 0.3847, 0.0466], ["Si", 0.8867, 0.1287, 0.0455], ["Si", 0.6261, 0.8742, 0.0396], ["Si", 0.8811, 0.6316, 0.0377], ["Si", 0.0394, 0.2321, 0.9995], ["Si", 0.2319, 0.0136, 0.9964], ["Si", 0.992, 0.7809, 0.9917], ["Si", 0.2811, 0.4631, 0.9915], ["Si", 0.4995, 0.2671, 0.0033], ["Si", 0.7881, 0.9831, 0.0002], ["Si", 0.5073, 0.7364, 0.9919], ["Si", 0.7215, 0.5317, 0.9961], ["O", 0.6923, 0.913, 0.6928], ["Sc", 0.3122, 0.8079, 0.557], ["Sc", 0.5863, 0.692, 0.5798], ["N", 0.8789, 0.8787, 0.974], ["N", 0.9475, 0.9437, 0.6373], ["O", 0.2207, 0.4575, 0.8081], ["O", 0.7528, 0.4603, 0.9493], ["O", 0.0021, 0.5375, 0.8787], ["O", 0.1135, 0.2883, 0.6198], ["O", 0.9254, 0.8463, 0.8609], ["O", 0.4265, 0.8861, 0.8186], ["O", 0.6389, 0.3561, 0.6511], ["Sc", 0.1605, 0.0824, 0.9104], ["N", 0.6646, 0.523, 0.5591], ["Sc", 0.1181, 0.0623, 0.5245], ["O", 0.9896, 0.0652, 0.8868], ["O", 0.9941, 0.1579, 0.5611], ["Sc", 0.0132, 0.0028, 0.8199], ["O", 0.4043, 0.8907, 0.7096], ["Sc", 0.0189, 0.4582, 0.6372], ["Sc", 0.7499, 0.4821, 0.6184], ["O", 0.0997, 0.7979, 0.6895], ["N", 0.2333, 0.5081, 0.941], ["Sc", 0.8834, 0.4995, 0.7241], ["O", 0.3848, 0.624, 0.6688], ["Sc", 0.8393, 0.7612, 0.8091], ["N", 0.7465, 0.0172, 0.5585], ["Sc", 0.1934, 0.2715, 0.818], ["Sc", 0.6253, 0.112, 0.9075], ["Sc", 0.858, 0.9522, 0.909], ["O", 0.917, 0.8843, 0.763], ["Sc", 0.9991, 0.1378, 0.6308], ["Sc", 0.8511, 0.8707, 0.5384], ["O", 0.0591, 0.5536, 0.7438], ["O", 0.6702, 0.9448, 0.8872], ["Sc", 0.7548, 0.254, 0.6927], ["Sc", 0.2616, 0.7072, 0.9412], ["O", 0.4963, 0.4138, 0.7897], ["O", 0.9248, 0.3628, 0.7733], ["O", 0.5305, 0.0425, 0.4904], ["O", 0.6159, 0.6286, 0.9798], ["Sc", 0.0188, 0.7711, 0.6273], ["O", 0.589, 0.2348, 0.5655], ["O", 0.1852, 0.3144, 0.7324], ["O", 0.182, 0.4825, 0.6672], ["O", 0.2074, 0.9827, 0.8532], ["O", 0.68, 0.8584, 0.7944], ["N", 0.3832, 0.3679, 0.6114], ["Sc", 0.4676, 0.2641, 0.749], ["O", 0.9842, 0.5025, 0.4917], ["Sc", 0.2871, 0.7702, 0.6792], ["N", 0.2208, 0.7197, 0.5016], ["Sc", 0.0757, 0.3328, 0.5569], ["N", 0.1312, 0.1234, 0.9789], ["O", 0.9726, 0.9503, 0.4943], ["Sc", 0.2984, 0.5429, 0.615], ["Sc", 0.5931, 0.8108, 0.8484], ["O", 0.8091, 0.1698, 0.6303], ["O", 0.4644, 0.4376, 0.4883], ["Sc", 0.0167, 0.2383, 0.7327], ["O", 0.1312, 0.5103, 0.5774], ["O", 0.3754, 0.8734, 0.4586], ["O", 0.1595, 0.9165, 0.7711], ["Sc", 0.7554, 0.98, 0.6279], ["O", 0.0891, 0.1422, 0.7852], ["Sc", 0.495, 0.43, 0.5528], ["O", 0.5101, 0.6532, 0.814], ["Sc", 0.5311, 0.5108, 0.6866], ["N", 0.3483, 0.1666, 0.7878], ["O", 0.0232, 0.3299, 0.8473], ["O", 0.7157, 0.6762, 0.8617], ["N", 0.0808, 0.7363, 0.9499], ["O", 0.5934, 0.6485, 0.7276], ["O", 0.398, 0.4002, 0.71], ["O", 0.7322, 0.7987, 0.6086], ["Sc", 0.5248, 0.0178, 0.6899], ["O", 0.7616, 0.0747, 0.9569], ["O", 0.757, 0.2393, 0.8921], ["Sc", 0.9995, 0.9622, 0.7023], ["Sc", 0.2402, 0.4977, 0.7334], ["Sc", 0.5129, 0.2414, 0.6257], ["Sc", 0.8099, 0.4665, 0.5246], ["Sc", 0.3755, 0.0609, 0.8397], ["O", 0.6218, 0.6107, 0.6404], ["N", 0.2863, 0.6921, 0.756], ["O", 0.9764, 0.7457, 0.5623], ["O", 0.6217, 0.1445, 0.7307], ["O", 0.7016, 0.4211, 0.7278], ["N", 0.3865, 0.3522, 0.9813], ["Sc", 0.0461, 0.7086, 0.8836], ["Sc", 0.2581, 0.2938, 0.6676], ["O", 0.2427, 0.7162, 0.8765], ["O", 0.7689, 0.7672, 0.4944], ["O", 0.9767, 0.3066, 0.9566], ["N", 0.1261, 0.0948, 0.4561], ["O", 0.8706, 0.1118, 0.7171], ["Sc", 0.2374, 0.0733, 0.7419], ["Sc", 0.0929, 0.7364, 0.7521], ["O", 0.2716, 0.9502, 0.95], ["O", 0.4686, 0.158, 0.8835], ["O", 0.7346, 0.4253, 0.8333], ["O", 0.8288, 0.6081, 0.7749], ["Sc", 0.8528, 0.2744, 0.8308], ["Sc", 0.0822, 0.6296, 0.5302], ["Sc", 0.7898, 0.274, 0.9524], ["O", 0.7829, 0.2917, 0.4979], ["O", 0.8404, 0.0976, 0.8093], ["Sc", 0.095, 0.3953, 0.9079], ["O", 0.4911, 0.46, 0.8836], ["O", 0.2193, 0.7464, 0.6139], ["O", 0.4924, 0.8504, 0.5623], ["Sc", 0.7602, 0.009, 0.7582], ["O", 0.9244, 0.347, 0.6833], ["O", 0.3969, 0.1643, 0.6883], ["Sc", 0.0249, 0.5013, 0.8112], ["Sc", 0.7299, 0.7289, 0.6714], ["Sc", 0.6762, 0.5085, 0.8854], ["O", 0.1938, 0.2647, 0.507], ["Sc", 0.2524, 0.8162, 0.821], ["Sc", 0.3975, 0.5151, 0.8289], ["O", 0.2406, 0.9729, 0.5545], ["O", 0.5609, 0.0503, 0.6275], ["O", 0.5853, 0.2315, 0.9602], ["O", 0.4206, 0.6045, 0.5695], ["N", 0.8859, 0.6035, 0.6594], ["Sc", 0.5604, 0.026, 0.5544], ["Sc", 0.4676, 0.7575, 0.7583], ["Sc", 0.7853, 0.2, 0.5625], ["Sc", 0.3948, 0.3204, 0.9133], ["N", 0.1151, 0.1059, 0.6896], ["Sc", 0.6537, 0.5229, 0.7817], ["N", 0.8933, 0.4019, 0.5786], ["O", 0.6225, 0.6109, 0.4592], ["O", 0.0556, 0.7006, 0.8151], ["N", 0.2313, 0.2548, 0.8865]]}, "structure_after_r2scan": {"lattice_angstrom": [[10.88, 0.0, 0.0], [0.0, 10.88, 0.0], [0.0, 0.0, 30.541]], "sites_fractional": [["Si", 0.0131, 0.9996, 0.4448], ["Si", 0.206, 0.2277, 0.456], ["Si", 0.9588, 0.4672, 0.4408], ["Si", 0.2688, 0.7652, 0.4517], ["Si", 0.4734, 0.9836, 0.4468], ["Si", 0.8013, 0.2992, 0.4446], ["Si", 0.5151, 0.5103, 0.4446], ["Si", 0.7177, 0.7252, 0.448], ["Si", 0.1213, 0.3728, 0.4038], ["Si", 0.365, 0.1338, 0.406], ["Si", 0.1262, 0.8631, 0.4003], ["Si", 0.3712, 0.6235, 0.4017], ["Si", 0.6311, 0.3711, 0.4011], ["Si", 0.8729, 0.125, 0.4033], ["Si", 0.6195, 0.8749, 0.4024], ["Si", 0.8668, 0.6264, 0.4011], ["Si", 0.0007, 0.2469, 0.3576], ["Si", 0.2494, 0.0013, 0.3588], ["Si", 0.9974, 0.7455, 0.3565], ["Si", 0.2469, 0.4975, 0.358], ["Si", 0.4977, 0.2471, 0.3587], ["Si", 0.7472, 0.9997, 0.3582], ["Si", 0.4973, 0.7487, 0.3573], ["Si", 0.748, 0.4997, 0.3558], ["Si", 0.125, 0.125, 0.3117], ["Si", 0.375, 0.375, 0.3117], ["Si", 0.125, 0.625, 0.3117], ["Si", 0.375, 0.875, 0.3117], ["Si", 0.625, 0.125, 0.3117], ["Si", 0.875, 0.375, 0.3117], ["Si", 0.625, 0.625, 0.3117], ["Si", 0.875, 0.875, 0.3117], ["Si", 0.0, 0.0, 0.2672], ["Si", 0.25, 0.25, 0.2672], ["Si", 0.0, 0.5, 0.2672], ["Si", 0.25, 0.75, 0.2672], ["Si", 0.5, 0.0, 0.2672], ["Si", 0.75, 0.25, 0.2672], ["Si", 0.5, 0.5, 0.2672], ["Si", 0.75, 0.75, 0.2672], ["Si", 0.125, 0.375, 0.2226], ["Si", 0.375, 0.125, 0.2226], ["Si", 0.125, 0.875, 0.2226], ["Si", 0.375, 0.625, 0.2226], ["Si", 0.625, 0.375, 0.2226], ["Si", 0.875, 0.125, 0.2226], ["Si", 0.625, 0.875, 0.2226], ["Si", 0.875, 0.625, 0.2226], ["Si", 0.0, 0.25, 0.1781], ["Si", 0.25, 0.0, 0.1781], ["Si", 0.0, 0.75, 0.1781], ["Si", 0.25, 0.5, 0.1781], ["Si", 0.5, 0.25, 0.1781], ["Si", 0.75, 0.0, 0.1781], ["Si", 0.5, 0.75, 0.1781], ["Si", 0.75, 0.5, 0.1781], ["Si", 0.125, 0.125, 0.1336], ["Si", 0.375, 0.375, 0.1336], ["Si", 0.125, 0.625, 0.1336], ["Si", 0.375, 0.875, 0.1336], ["Si", 0.625, 0.125, 0.1336], ["Si", 0.875, 0.375, 0.1336], ["Si", 0.625, 0.625, 0.1336], ["Si", 0.875, 0.875, 0.1336], ["Si", 0.0044, 0.9989, 0.0899], ["Si", 0.2556, 0.2448, 0.0887], ["Si", 0.0024, 0.4998, 0.0857], ["Si", 0.2486, 0.7503, 0.0876], ["Si", 0.4994, 0.0012, 0.0888], ["Si", 0.7502, 0.2529, 0.0893], ["Si", 0.4956, 0.5041, 0.0892], ["Si", 0.7556, 0.746, 0.0867], ["Si", 0.1381, 0.3736, 0.0439], ["Si", 0.3783, 0.1185, 0.0415], ["Si", 0.1231, 0.8746, 0.0435], ["Si", 0.3594, 0.6164, 0.0398], ["Si", 0.6277, 0.3845, 0.0473], ["Si", 0.8837, 0.1305, 0.047], ["Si", 0.6369, 0.8915, 0.0436], ["Si", 0.8844, 0.6291, 0.0371], ["Si", 0.0335, 0.2313, 0.0009], ["Si", 0.2298, 0.0128, 0.9963], ["Si", 0.9936, 0.7775, 0.9911], ["Si", 0.2763, 0.4494, 0.9894], ["Si", 0.4992, 0.2668, 0.0041], ["Si", 0.7975, 0.987, 0.9993], ["Si", 0.5312, 0.7257, 0.0168], ["Si", 0.7233, 0.5258, 0.9978], ["O", 0.6732, 0.908, 0.6925], ["Sc", 0.3244, 0.8028, 0.5535], ["Sc", 0.5921, 0.6925, 0.5794], ["N", 0.8804, 0.8763, 0.9747], ["N", 0.9339, 0.9481, 0.6417], ["O", 0.2008, 0.455, 0.8142], ["O", 0.7391, 0.4636, 0.9491], ["O", 0.9923, 0.5323, 0.8794], ["O", 0.107, 0.2847, 0.6218], ["O", 0.9163, 0.845, 0.8609], ["O", 0.4176, 0.9117, 0.8351], ["O", 0.6341, 0.356, 0.6499], ["Sc", 0.1397, 0.0746, 0.9117], ["N", 0.6672, 0.5253, 0.5581], ["Sc", 0.123, 0.0607, 0.526], ["O", 0.9695, 0.0652, 0.8883], ["O", 0.9943, 0.1519, 0.5627], ["Sc", 0.9987, 0.0043, 0.8223], ["O", 0.3856, 0.8839, 0.7071], ["Sc", 0.0133, 0.4541, 0.6391], ["Sc", 0.7454, 0.4825, 0.6187], ["O", 0.0841, 0.7881, 0.6881], ["N", 0.2254, 0.4874, 0.9385], ["Sc", 0.8734, 0.4993, 0.7253], ["O", 0.3615, 0.6306, 0.6853], ["Sc", 0.8304, 0.7597, 0.8077], ["N", 0.7414, 0.0133, 0.5595], ["Sc", 0.1804, 0.2703, 0.8159], ["Sc", 0.6178, 0.1151, 0.9092], ["Sc", 0.8429, 0.9452, 0.9087], ["O", 0.9133, 0.8922, 0.7649], ["Sc", 0.9872, 0.1377, 0.634], ["Sc", 0.8512, 0.8732, 0.538], ["O", 0.0523, 0.5493, 0.7422], ["O", 0.6603, 0.947, 0.8889], ["Sc", 0.7444, 0.2524, 0.6931], ["Sc", 0.2469, 0.6791, 0.9368], ["O", 0.4589, 0.4418, 0.7805], ["O", 0.9119, 0.3641, 0.7739], ["O", 0.5304, 0.0424, 0.4895], ["O", 0.617, 0.6345, 0.9877], ["Sc", 0.9557, 0.7654, 0.6304], ["O", 0.5925, 0.2335, 0.5632], ["O", 0.1774, 0.3165, 0.7362], ["O", 0.1795, 0.4752, 0.6662], ["O", 0.1817, 0.9795, 0.8546], ["O", 0.6799, 0.8711, 0.794], ["N", 0.386, 0.3731, 0.6047], ["Sc", 0.4542, 0.264, 0.7501], ["O", 0.9849, 0.5106, 0.493], ["Sc", 0.2629, 0.7809, 0.6699], ["N", 0.2207, 0.7174, 0.5003], ["Sc", 0.0766, 0.3288, 0.5595], ["N", 0.1241, 0.121, 0.9811], ["O", 0.9752, 0.9506, 0.494], ["Sc", 0.2956, 0.5387, 0.6142], ["Sc", 0.5817, 0.8213, 0.844], ["O", 0.7978, 0.1684, 0.6305], ["O", 0.4579, 0.4402, 0.4854], ["Sc", 0.0053, 0.2371, 0.7346], ["O", 0.1323, 0.5067, 0.5779], ["O", 0.3742, 0.8735, 0.4576], ["O", 0.1637, 0.908, 0.7692], ["Sc", 0.7441, 0.9781, 0.6299], ["O", 0.0793, 0.1355, 0.7846], ["Sc", 0.4928, 0.438, 0.5503], ["O", 0.5004, 0.6755, 0.8067], ["Sc", 0.53, 0.4932, 0.6868], ["N", 0.3396, 0.1689, 0.7919], ["O", 0.0071, 0.321, 0.848], ["O", 0.7003, 0.6765, 0.8592], ["N", 0.0759, 0.728, 0.9481], ["O", 0.589, 0.6407, 0.7238], ["O", 0.3906, 0.381, 0.7017], ["O", 0.7493, 0.7911, 0.6124], ["Sc", 0.51, 0.0157, 0.691], ["O", 0.7668, 0.074, 0.9562], ["O", 0.7462, 0.245, 0.8929], ["Sc", 0.9978, 0.9617, 0.7055], ["Sc", 0.2379, 0.4985, 0.7307], ["Sc", 0.5125, 0.2453, 0.6207], ["Sc", 0.8138, 0.4647, 0.5254], ["Sc", 0.3547, 0.0855, 0.85], ["O", 0.605, 0.6082, 0.6397], ["N", 0.2709, 0.6722, 0.77], ["O", 0.9725, 0.7472, 0.5643], ["O", 0.6112, 0.1447, 0.7299], ["O", 0.6829, 0.4151, 0.7279], ["N", 0.3929, 0.3524, 0.9784], ["Sc", 0.035, 0.7049, 0.8804], ["Sc", 0.2411, 0.2776, 0.6725], ["O", 0.2328, 0.7033, 0.8725], ["O", 0.7666, 0.7661, 0.4954], ["O", 0.9714, 0.3057, 0.9582], ["N", 0.1259, 0.0976, 0.456], ["O", 0.8645, 0.1121, 0.7164], ["Sc", 0.2366, 0.0703, 0.7439], ["Sc", 0.0909, 0.7314, 0.7545], ["O", 0.2683, 0.9534, 0.9493], ["O", 0.4707, 0.1869, 0.8857], ["O", 0.71, 0.4257, 0.8313], ["O", 0.8048, 0.6139, 0.77], ["Sc", 0.8337, 0.2778, 0.8311], ["Sc", 0.084, 0.6327, 0.5332], ["Sc", 0.784, 0.2747, 0.9527], ["O", 0.7873, 0.2897, 0.4983], ["O", 0.8278, 0.104, 0.8093], ["Sc", 0.0787, 0.3853, 0.9059], ["O", 0.4696, 0.4855, 0.8794], ["O", 0.2409, 0.7382, 0.6083], ["O", 0.5024, 0.85, 0.5617], ["Sc", 0.7518, 0.0127, 0.7587], ["O", 0.916, 0.3444, 0.6837], ["O", 0.3719, 0.1466, 0.6988], ["Sc", 0.0171, 0.4955, 0.8111], ["Sc", 0.7069, 0.7213, 0.677], ["Sc", 0.6569, 0.5131, 0.8836], ["O", 0.1947, 0.2617, 0.5088], ["Sc", 0.2589, 0.83, 0.823], ["Sc", 0.366, 0.5496, 0.8229], ["O", 0.2517, 0.9711, 0.5526], ["O", 0.5462, 0.0549, 0.6284], ["O", 0.5965, 0.221, 0.9666], ["O", 0.4236, 0.6092, 0.5686], ["N", 0.8681, 0.5992, 0.6614], ["Sc", 0.5563, 0.028, 0.5539], ["Sc", 0.4365, 0.7289, 0.7441], ["Sc", 0.7859, 0.196, 0.5626], ["Sc", 0.3763, 0.3406, 0.9083], ["N", 0.1103, 0.1099, 0.6905], ["Sc", 0.6335, 0.5298, 0.7812], ["N", 0.893, 0.4005, 0.5801], ["O", 0.6169, 0.6163, 0.4579], ["O", 0.0196, 0.6888, 0.8131], ["N", 0.2232, 0.2373, 0.8846]]}, "definitions": "The barrier for holes is the channel's valence edge less the insulator's, and that for electrons is the insulator's conduction edge less the channel's. By our own rule, the glass's valence edge passes over one filled level for every 20 anions, which in oxides usually puts it 0.2 to 0.7 eV under the highest, and with nitrogen can put it further. Its conduction edge passes over up to as many empty levels that are spread over fewer than ten atoms.", "run_times": ["r²SCAN and HSE06 on the channel's crystal in our DFT code (8 atoms): 26 s on 16 vCPUs (Intel Xeon).", "melt, quench and vibrations of the glass with PET-MAD, 6 runs (111 atoms): 2,150 to 3,052 s each on 4 vCPUs (AMD EPYC).", "r²SCAN relaxation of the glass in our DFT code, 6 runs (111 atoms): 110 to 564 s each on 16 vCPUs (AMD EPYC).", "levels of the glass in our DFT code, once with HSE06 and twice with dielectric-dependent PBE0, 6 runs (111 atoms): 247 to 531 s each on 16 vCPUs (AMD EPYC).", "melt and quench of the insulator on the channel with PET-MAD, 10 runs (223 atoms): 860 to 1,431 s each on 16 vCPUs (AMD EPYC, Intel Xeon).", "r²SCAN relaxation of the stack in our DFT code, 10 runs (223 atoms): 132 to 344 s each on 16 vCPUs (Intel Xeon)."]}